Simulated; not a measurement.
{"reaction": "[Ru(H₂O)₆]³⁺ + C₂H₃O₃⁻ ⇌ [Ru(C₂H₃O₃)(H₂O)₄]²⁺ + 2 H₂O", "what": "Binding of C₂H₃O₃⁻, to give Ru(III) with 1 × glycolate, at a net charge of +2", "ligand": {"name": "glycolate", "as_a_neutral_molecule": "C₂H₄O₃", "SMILES_without_its_movable_protons,_and_with_its_donors_numbered": "[O-:1]CC([O-:2])=[O:3]"}, "about": "An equilibrium in water at 25 °C and infinite dilution, of the sort that decides what wet etches, cleans and polishes dissolve and keep in solution. A complex here has one central atom, and is given in its lowest form found, with whatever number of bound waters that has. Ions and ligands are crossed to fill series, so many of these species would really precipitate, polymerise or react further, or form too slowly to be seen, and none of that is considered.", "series": ["Binding of C₂H₃O₃⁻, to give M(III) with 1 × glycolate, at a net charge of +2", "Binding of L, with a charge of −1, to give Ru(III) with 1 × L, at a net charge of +2", "Binding of C₂H₃O₃⁻, to give Ru(III) with n × glycolate, at a net charge of +3 − n"], "method": {"solvent": "There are two models of the water, both inside a continuum. The fuller one gives each solute 12 explicit outer waters, beyond any that are bound to its centre. The other has no outer waters. The continuum has no hydrogen bonds, and hydrates small or highly charged ions too weakly, so without outer waters a reaction that neutralises charge is often too favourable by many powers of ten.", "structures": "The learned potential OrbMol-v2, with a cheap continuum and corrections from DFT, searched the number of bound waters, the donors, the protons' places, the shape and the conformation. The lowest forms were then relaxed in B3LYP-D4 by PySCF, in C-PCM water with SMD's radii, with def2-SVP on H to F, def2-TZVP on heavier atoms (less the main groups' f functions), and diffuse functions on N, chalcogens and halogens. They were ranked by their free energy in ωB97M-V, the main method, less 8 kJ/mol for each bound water, which is our estimate of its gain from outer waters. The lowest was given outer waters, as were any close second and any likely form with one or two more bound waters, which may last only among outer ones. The lowest of those was then taken, by that method and the potential's vibrations, or by DFT's own where those were in doubt. It's used in every method. The model with no outer waters uses the form from which that cluster was begun, which needn't be its own lowest. Except under its clusters, a species is described below as it is with no outer waters.", "outer_waters": "The learned potential searched about 250 arrangements of the outer waters on that form, and B3LYP-D4 relaxed the whole of the likeliest cluster in which the solute keeps its protons and ligands. Its vibrations are from one-sided differences of DFT's forces, less the potential's estimate of their anharmonic error. A solute X has the chemical potential of X(H₂O)₁₂, less that of (H₂O)₁₂ at a twelfth of the liquid's concentration. One minimum so stands for the liquid's many arrangements. Bound waters may come off as it relaxes, which leaves more than 12 outer ones, and those further ones are subtracted at water's own chemical potential. The solute's conformation isn't searched again among the waters, so it may keep an inner hydrogen bond that they would really open. A free ligand, or an ion with only water's ligands, usually has the mean of two or three independent searches. Any CCSD(T) value with outer waters is ωB97M-V's, plus what CCSD(T) changes in the reaction without them, in which each proton is for this counted as H₃O⁺ less H₂O. There is none if a species has another form among the waters.", "free_energies": "All methods share the terms for nuclear motion: a rigid rotor with B3LYP-D4's unscaled harmonic vibrations, from differences of its forces, with Grimme's free-rotor entropy for modes under about 100 cm⁻¹. Small imaginary wavenumbers, which waters' nearly free turns often give, count as real. The terms include the spin's multiplicity and the symmetry number, which for a complex and its clusters is that of its donors on the nearest ideal polyhedron, halved if it's chiral and its ligand isn't. A linear complex has the whole molecule's, if that is larger. Other forms, conformers and orbital degeneracy aren't counted. Solutes are at 1 mol/L, and water is the pure liquid.", "energies": "Final energies are single points by PySCF, in the def2-TZVPD basis with density fitting, in SMD's continuum of water at 25 °C, with SMD18's radii for Br and I and at least 2 Å for each metal. Elements past Kr have def2's scalar-relativistic core potentials, and there is no other relativity, no spin–orbit coupling and no counterpoise correction. The second continuum is C-PCM, with 1.2 times the van der Waals radii (1.32 Å for H, and at least 2.4 Å for metals) and no surface tensions. The values in a vacuum are on the same structures. There most ions with two or more negative charges don't bind their last electrons, which only the basis holds in. Open shells are unrestricted. Several fillings of the centre's open shell were tried where its levels lie close.", "water": "With outer waters, a water molecule's chemical potential is the step from (H₂O)₁₂ to (H₂O)₁₃, by the means of about 16 searches of each. Without them, it's that of one molecule in the continuum, at 55.34 mol/L.", "properties": "Charges, spins and Wiberg's bond orders are of ωB97M-V's orbitals in SMD, in intrinsic atomic orbitals that are built on the free atoms' Hartree–Fock orbitals. The frontier levels are that calculation's too, where the lowest empty one is often a diffuse state, and the dipole is about the centre of mass.", "tests": "Of 464 species that were searched again with twice the starts, 13 came out over 14 kJ/mol lower with outer waters, which is 2.5 powers of ten in a constant, and 13 as much higher. The largest fall was 25 kJ/mol. Of 925 searches of outer waters on ions that had several, 1 ended over 25 kJ/mol above their middle one, or the lower of two. Such a stray is left out, but wouldn't be noticed in a complex with a ligand, which nearly always has only one. In 189 reactions with no outer waters, ωB97M-V/def2-QZVPPD was 2.9 kJ/mol from the main method on average (4.2% of their free energies' mean size). In 189 reactions with no outer waters, ωB97M-V by Psi4 was 0.9 kJ/mol from the main method on average (1.3% of their free energies' mean size).", "runs": "The runs below include those on rival forms, whose warnings needn't apply to the forms that are used."}, "results": [{"model": "with 12 outer waters", "equation": "[Ru(H₂O)₆]³⁺ + C₂H₃O₃⁻ ⇌ [Ru(C₂H₃O₃)(H₂O)₄]²⁺ + 2 H₂O", "known_error": "Against 553 binding constants that were measured, or follow from measured constants, ωB97M-V's values with 12 outer waters were 2.5 powers of ten off on average (50% of their mean size), with a mean error of +1.8. The other methods' average misses were: PBE0-D3(BJ) 3.3, r²SCAN-D4 2.9, CCSD(T) 2.5 (on 131). Between like-charged cases that differ only in the ion or the ligand, the 2741 changes were off by 67% of their measured mean size, and 92% of the 1754 of a power of ten or more had the right sign. Within one oxidation state, the 2708 changes were off by 67% of their measured mean size, and 92% of the 1736 of a power of ten or more had the right sign. The check of ωB97M-V, whose marks were 2 powers of ten, 50% and 85%, was missed. For the 172 with a ligand that we class, like this one, as binding by two donors, the mean error was +2.3, with a standard deviation of 1.8. For the 51 with this case's charges, the mean error was +0.3, with a standard deviation of 2.1. For the 6 with this ligand, the mean error was +3.6, with a standard deviation of 1.6. Too few have this ion to give an error for those.", "scatter": "Independent searches of one solute's outer waters scatter by about 6 kJ/mol, which here is a standard deviation of about 1.3 in the value.", "log₁₀ K of binding": {"ωB97M-V": 5.7, "PBE0-D3(BJ)": 6.7, "r²SCAN-D4": 6.5}, "agreement": "The 3 methods agree in sign, and span 1.0, or 18% of ωB97M-V's value. They share the structures and the model of the water, whose errors aren't in that spread."}, {"model": "with no outer waters", "equation": "[Ru(H₂O)₆]³⁺ + C₂H₃O₃⁻ ⇌ [Ru(C₂H₃O₃)(H₂O)₄]²⁺ + 2 H₂O", "known_error": "Against 553 binding constants that were measured, or follow from measured constants, ωB97M-V's values with no outer waters were 9.3 powers of ten off on average (185% of their mean size), with a mean error of +9.3. The other methods' average misses were: PBE0-D3(BJ) 10.0, r²SCAN-D4 10.1, LC-ωPBE-D3(BJ) 10.4, CCSD(T) 9.1 (on 188). Between like-charged cases that differ only in the ion or the ligand, the 2741 changes were off by 121% of their measured mean size, and 93% of the 1754 of a power of ten or more had the right sign. Within one oxidation state, the 2708 changes were off by 120% of their measured mean size, and 93% of the 1736 of a power of ten or more had the right sign. The check of ωB97M-V, whose marks were 2 powers of ten, 50% and 85%, was missed. For the 172 with a ligand that we class, like this one, as binding by two donors, the mean error was +9.8, with a standard deviation of 4.6. For the 51 with this case's charges, the mean error was +10.5, with a standard deviation of 5.4. For the 6 with this ligand, the mean error was +5.4, with a standard deviation of 1.6. Too few have this ion to give an error for those.", "log₁₀ K of binding": {"ωB97M-V": 14.1, "PBE0-D3(BJ)": 14.4, "r²SCAN-D4": 14.9, "LC-ωPBE-D3(BJ)": 14.3}, "agreement": "The 4 methods agree in sign, and span 0.8, or 6% of ωB97M-V's value. They share the structures and the model of the water, whose errors aren't in that spread.", "in_another_continuum": {"ωB97M-V in C-PCM": 21.8}}], "free_energy's_parts_kJ_per_mol": {"ωB97M-V energy in a vacuum": -1209.4, "ωB97M-V SMD solvation": 1154.9, "B3LYP-D4 nuclear motion, with spin and symmetry": -25.9, "total with no outer waters": -80.4, "ωB97M-V change to the model with outer waters": 47.6, "total with 12 outer waters": -32.7}, "species": [{"species": "[Ru(H₂O)₆]³⁺", "spin": "doublet", "spins_tried": ["doublet"], "ωB97M-V_⟨S²⟩": 0.752, "coordination_number": 6, "shape": "octahedral", "bonds_to_the_centre": [{"donor": "H₂O", "B3LYP-D4_lengths_Å": [2.025, 2.026, 2.033, 2.034, 2.084, 2.084], "ωB97M-V_bond_orders": [0.41, 0.41, 0.41, 0.41, 0.35, 0.35]}], "ωB97M-V_charges_e": {"Ru": 1.47, "H₂O, on average": 0.26}, "ωB97M-V_spin_on_the_centre": 0.92, "most_positive_proton": {"on": "O", "ωB97M-V_charge_e": 0.459, "B3LYP-D4_bond_length_Å": 0.975}, "ωB97M-V_levels_eV": {"highest filled": -10.667, "lowest empty": -1.834}, "ωB97M-V_dipole_D": 0.03, "ωB97M-V_SMD_solvation_energy_kJ_per_mol": -1990.6, "B3LYP-D4_zero_point_energy_kJ_per_mol": 409.2, "symmetry_number": 24, "searched": {"relaxations by the learned potential": 396, "constitutions ranked by DFT": 6, "forms that DFT began to relax": 10}, "its_clusters_with_outer_waters": [{"hydrogen_bonds_given_to_the_outer_waters": 12, "hydrogen_bonds_taken_from_them": 2, "ωB97M-V_charge_on_them_e": 0.99, "B3LYP-D4_bonds_to_the_centre_Å": {"H₂O": [2.018, 2.02, 2.039, 2.05, 2.105, 2.11]}, "ωB97M-V_chemical_potential_less_that_with_no_outer_waters_kJ_per_mol": -108.7}, {"hydrogen_bonds_given_to_the_outer_waters": 12, "hydrogen_bonds_taken_from_them": 2, "ωB97M-V_charge_on_them_e": 0.98, "B3LYP-D4_bonds_to_the_centre_Å": {"H₂O": [2.026, 2.027, 2.041, 2.057, 2.096, 2.103]}, "ωB97M-V_chemical_potential_less_that_with_no_outer_waters_kJ_per_mol": -104.3}, {"hydrogen_bonds_given_to_the_outer_waters": 12, "hydrogen_bonds_taken_from_them": 2, "ωB97M-V_charge_on_them_e": 1.02, "B3LYP-D4_bonds_to_the_centre_Å": {"H₂O": [2.021, 2.027, 2.031, 2.058, 2.094, 2.121]}, "ωB97M-V_chemical_potential_less_that_with_no_outer_waters_kJ_per_mol": -104.6}]}, {"species": "C₂H₃O₃⁻", "spin": "singlet", "the_ligands'_movable_protons_are_on": {"alcohol O": 1}, "most_positive_proton": {"on": "O", "ωB97M-V_charge_e": 0.384, "B3LYP-D4_bond_length_Å": 0.979}, "ωB97M-V_most_negative_donor's_charge_e": -0.77, "ωB97M-V_levels_eV": {"highest filled": -9.663, "lowest empty": 1.121}, "ωB97M-V_dipole_D": 4.49, "ωB97M-V_SMD_solvation_energy_kJ_per_mol": -275.6, "B3LYP-D4_zero_point_energy_kJ_per_mol": 140.9, "symmetry_number": 1, "searched": {"relaxations by the learned potential": 132, "constitutions ranked by DFT": 2, "forms that DFT began to relax": 1}, "its_clusters_with_outer_waters": [{"hydrogen_bonds_given_to_the_outer_waters": 0, "hydrogen_bonds_taken_from_them": 6, "ωB97M-V_charge_on_them_e": -0.37, "ωB97M-V_chemical_potential_less_that_with_no_outer_waters_kJ_per_mol": -4.8}, {"hydrogen_bonds_given_to_the_outer_waters": 1, "hydrogen_bonds_taken_from_them": 5, "ωB97M-V_charge_on_them_e": -0.29, "ωB97M-V_chemical_potential_less_that_with_no_outer_waters_kJ_per_mol": 5.3}, {"hydrogen_bonds_given_to_the_outer_waters": 1, "hydrogen_bonds_taken_from_them": 6, "ωB97M-V_charge_on_them_e": -0.34, "ωB97M-V_chemical_potential_less_that_with_no_outer_waters_kJ_per_mol": 8.6}]}, {"species": "[Ru(C₂H₃O₃)(H₂O)₄]²⁺", "spin": "doublet", "spins_tried": ["doublet"], "ωB97M-V_⟨S²⟩": 0.752, "coordination_number": 6, "shape": "octahedral", "opposite_each_other": ["H₂O and H₂O", "H₂O and alcohol OH of C₂H₃O₃", "H₂O and carboxyl O of C₂H₃O₃"], "bonds_to_the_centre": [{"donor": "carboxyl O of C₂H₃O₃", "B3LYP-D4_lengths_Å": [1.966], "ωB97M-V_bond_orders": [0.56]}, {"donor": "alcohol OH of C₂H₃O₃", "B3LYP-D4_lengths_Å": [2.076], "ωB97M-V_bond_orders": [0.34]}, {"donor": "H₂O", "B3LYP-D4_lengths_Å": [2.037, 2.038, 2.077, 2.094], "ωB97M-V_bond_orders": [0.39, 0.39, 0.34, 0.34]}], "ωB97M-V_charges_e": {"Ru": 1.41, "C₂H₃O₃": -0.37, "H₂O, on average": 0.24}, "ωB97M-V_spin_on_the_centre": 0.91, "the_ligands'_movable_protons_are_on": {"alcohol O, bound to the centre": 1}, "most_positive_proton": {"on": "O", "ωB97M-V_charge_e": 0.456, "B3LYP-D4_bond_length_Å": 0.974}, "ωB97M-V_levels_eV": {"highest filled": -10.209, "lowest empty": -1.502}, "ωB97M-V_dipole_D": 19.68, "ωB97M-V_SMD_solvation_energy_kJ_per_mol": -1049.6, "B3LYP-D4_zero_point_energy_kJ_per_mol": 420.5, "symmetry_number": 1, "searched": {"relaxations by the learned potential": 704, "constitutions ranked by DFT": 67, "forms that DFT began to relax": 18}, "other_forms": [{"form": "[Ru(C₂H₃O₃)(H₂O)₅]²⁺", "spin": "doublet", "shape": "octahedral", "donors": {"alcohol O of C₂H₃O₃": 1, "H₂O": 5}, "the_ligands'_movable_protons_are_on": {"carboxyl O": 1}, "free_energy_above_it_with_no_outer_waters_kJ_per_mol": {"ωB97M-V": 17.0, "PBE0-D3(BJ)": 14.9, "r²SCAN-D4": 9.5, "LC-ωPBE-D3(BJ)": 23.4}}, {"form": "[Ru(C₂H₄O₃)(OH)(H₂O)₄]²⁺", "spin": "doublet", "shape": "octahedral", "donors": {"carboxyl O of C₂H₄O₃": 1, "OH": 1, "H₂O": 4}, "the_ligands'_movable_protons_are_on": {"alcohol O": 1, "carboxyl O": 1}, "free_energy_above_it_with_no_outer_waters_kJ_per_mol": {"ωB97M-V": 27.5, "PBE0-D3(BJ)": 24.8, "r²SCAN-D4": 18.6, "LC-ωPBE-D3(BJ)": 33.5}}], "B3LYP-D4_harmonic_wavenumbers_cm⁻¹": "40i 26 69 133 145 150 165 179 180 185 200 202 229 248 312 382 396 424 432 445 465 478 504 514 526 563 611 626 749 769 784 801 827 923 992 1024 1220 1282 1303 1386 1418 1583 1592 1598 1601 1712 3091 3160 3693 3698 3708 3712 3725 3773 3776 3778 3789", "B3LYP-D4_atoms_Å": "Ru 0.000 0.000 0.000; O -0.917 -1.731 -0.686; C -2.102 -1.447 -1.469; C -2.279 0.051 -1.666; O -1.428 0.844 -1.056; O -3.187 0.479 -2.364; H -2.000 -1.930 -2.451; H -2.988 -1.842 -0.955; O 1.196 -0.056 -1.649; O 1.480 -0.918 1.131; O 0.821 1.824 0.617; O -1.202 0.035 1.645; H 1.782 1.902 0.475; H 1.286 -0.916 -2.099; H 2.293 -0.415 1.316; H -1.646 -0.797 1.891; H 2.084 0.338 -1.580; H -0.830 0.424 2.458; H -1.114 -2.388 0.006; H 1.747 -1.819 0.877; H 0.426 2.592 0.166", "forms_compared_with_outer_waters": {"about": "Each is from its own search, and as DFT left it. Their free energies are by ωB97M-V and the learned potential's vibrations, and are unsure by about 10 kJ/mol. ", "forms": [{"form": "[Ru(C₂H₃O₃)(H₂O)₄]²⁺", "spin": "doublet", "shape": "octahedral", "donors": {"alcohol OH of C₂H₃O₃": 1, "carboxyl O of C₂H₃O₃": 1, "H₂O": 4}, "the_ligands'_movable_protons_are_on": {"alcohol O, bound to the centre": 1}, "free_energy_kJ_per_mol": 0}, {"form": "[Ru(C₂H₃O₃)(H₂O)₅]²⁺", "spin": "doublet", "shape": "octahedral", "donors": {"alcohol O of C₂H₃O₃": 1, "H₂O": 5}, "the_ligands'_movable_protons_are_on": {"carboxyl O": 1}, "free_energy_kJ_per_mol": 20}]}, "its_clusters_with_outer_waters": [{"hydrogen_bonds_given_to_the_outer_waters": 8, "hydrogen_bonds_taken_from_them": 2, "ωB97M-V_charge_on_them_e": 0.74, "B3LYP-D4_bonds_to_the_centre_Å": {"carboxyl O of C₂H₃O₃": [2.005], "alcohol OH of C₂H₃O₃": [2.082], "H₂O": [2.026, 2.046, 2.055, 2.102]}, "ωB97M-V_chemical_potential_less_that_with_no_outer_waters_kJ_per_mol": -73.3}], "the_first_cluster's_B3LYP-D4_atoms_Å": "Ru 0.000 0.000 0.000; O -1.025 -1.726 -0.552; C -2.299 -1.435 -1.136; C -2.336 -0.001 -1.641; O -1.375 0.786 -1.230; O -3.243 0.384 -2.372; H -2.493 -2.121 -1.973; H -3.100 -1.547 -0.387; O 1.235 -0.363 -1.565; O 1.365 -0.833 1.290; O 0.930 1.845 0.389; O -1.238 0.362 1.589; H 1.873 1.849 0.155; H 1.412 -1.346 -1.719; H 2.259 -0.385 1.342; H -1.769 -0.433 1.912; H 2.134 0.069 -1.489; H -0.718 0.683 2.371; H -1.088 -2.479 0.116; H 1.517 -1.822 1.173; H 0.494 2.554 -0.171; O 3.720 -4.783 1.953; H 4.576 -4.596 1.536; H 3.852 -4.560 2.888; O -2.564 -1.729 2.446; H -2.594 -1.768 3.414; H -2.010 -2.492 2.166; O 1.645 -3.388 0.830; H 2.408 -3.879 1.222; H 1.794 -3.341 -0.148; O 2.816 2.398 3.118; H 1.962 1.959 3.333; H 2.571 3.208 2.645; O 0.851 -4.295 -3.870; H 0.042 -3.872 -4.201; H 0.570 -5.188 -3.615; O 4.489 -1.938 -2.236; H 4.324 -1.036 -1.878; H 5.188 -2.309 -1.678; O 3.704 0.552 -1.243; H 3.812 0.621 -0.261; H 4.018 1.389 -1.617; O 0.556 0.813 3.555; H 0.963 -0.004 3.209; H 0.313 0.616 4.473; O -0.981 -3.628 1.220; H 0.010 -3.707 1.178; H -1.341 -4.483 0.938; O -0.570 3.412 -1.115; H -0.175 3.768 -1.926; H -1.055 2.605 -1.393; O 1.956 -2.862 -1.815; H 2.905 -2.679 -2.028; H 1.578 -3.394 -2.557; O 3.686 0.459 1.461; H 4.419 -0.009 1.890; H 3.455 1.223 2.058"}], "run_times": ["a search by a learned potential (OrbMol-v2, with a cheap continuum), with single points by B3LYP-D4 in C-PCM water in PySCF, 6 runs (3 to 27 atoms): 18 to 906 s each on 8 vCPUs (AMD EPYC).", "relaxation of the likeliest forms by B3LYP-D4 in C-PCM water, in PySCF, 2 runs (19 atoms): 747 to 863 s each on 8 vCPUs (AMD EPYC).", "a search by a learned potential (OrbMol-v2, with a cheap continuum), with single points and forces by B3LYP-D4 in C-PCM water in PySCF, 3 runs (19 to 24 atoms): 160 to 1,307 s each on 8 vCPUs (AMD EPYC, Intel Xeon).", "relaxation of the likeliest forms by B3LYP-D4 in C-PCM water, in PySCF, 2 runs (3 to 8 atoms): 17 to 38 s each on 4 vCPUs (AMD EPYC).", "vibrations by B3LYP-D4 in C-PCM water, in PySCF, 2 runs (3 to 8 atoms): 5 to 54 s each on 4 vCPUs (AMD EPYC, Intel Xeon).", "def2-TZVPD single points in PySCF, in four functionals in SMD water, and in ωB97M-V also in C-PCM and a vacuum, 11 runs (3 to 24 atoms): 11 to 1,245 s each on 4 vCPUs (AMD EPYC, Intel Xeon).", "vibrations by B3LYP-D4 in C-PCM water, in PySCF, 4 runs (19 to 24 atoms): 388 to 899 s each on 16 vCPUs (AMD EPYC).", "a search of outer waters by a learned potential (OrbMol-v2, with a cheap continuum), 8 runs (44 to 60 atoms): 566 to 1,252 s each on 32 vCPUs (AMD EPYC, Intel Xeon).", "relaxation with outer waters by B3LYP-D4 in C-PCM water, in PySCF, 6 runs (44 to 55 atoms): 352 to 1,447 s each on 16 vCPUs (AMD EPYC, Intel Xeon).", "vibrations with outer waters by B3LYP-D4 in C-PCM water, in PySCF, 16 runs (44 to 57 atoms): 1,260 to 2,499 s each on 32 vCPUs (AMD EPYC, Intel Xeon).", "def2-TZVPD single points in PySCF, in three functionals in SMD water, 6 runs (44 to 55 atoms): 666 to 2,246 s each on 16 vCPUs (AMD EPYC).", "relaxation of the likeliest forms by B3LYP-D4 in C-PCM water, in PySCF, 2 runs (24 atoms): 1,049 to 1,976 s each on 16 vCPUs (AMD EPYC).", "relaxation with outer waters by B3LYP-D4 in C-PCM water, in PySCF, 2 runs (57 to 60 atoms): 1,162 to 1,232 s each on 32 vCPUs (AMD EPYC).", "def2-TZVPD single points in PySCF, in three functionals in SMD water, 2 runs (57 to 60 atoms): 1,223 to 1,482 s each on 32 vCPUs (AMD EPYC, Intel Xeon)."]}